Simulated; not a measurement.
{"subject": "A step of wet etching: the Si–N bond of Si(NH₂)₃–NHSiF₃, attacked in water by water, helped by H₃PO₄, with 3 further water molecules", "context": "The cluster is a free molecule that stands for one site of silicon nitride, with no lattice to hold it. The etchant is met in hot phosphoric acid. Clusters and etchants are crossed systematically, so this needn't be a workable etch, and one step's rate isn't a film's etch rate.", "cluster_smiles": "N[Si:1](N)(N)[NH:2][Si](F)(F)F", "etchant_smiles": "[OH2:3].OP(O)(O)=O", "numbered_atoms": "1 is the centre, 2 leaves it, and 3 or an atom like it attacks. Protons on N, O, S and halogens are free to move, so the names are of the starting forms.", "total_charge": 0, "method": {"search": "A learned potential (OrbMol-v2), with a correction for the solvent that we fitted to DFT, searched at random for the complexes, intermediates and saddles, with protons passing directly or by way of the other molecules. It kept only paths on which the named etchant breaks the named bond, though a water may bind the centre too, and which leave the cluster's other bonds whole. So an attack by another of the molecules, on another bond or on a capping group may be faster. Most of that search ran on a quicker network that we taught to copy the potential, which then refined the lowest. All structures are closed shells, so no path by way of radicals, or of the solid's own electrons and holes, was searched.", "structures_and_vibrations": "B3LYP-D4 in PySCF, in a C-PCM continuum of water with SMD's radii (but at least 2 Å for metals), then converged the lowest candidates, followed each saddle downhill to both its ends by relaxations in short steps, and gave the vibrations, by differences of its forces. Its basis is def2-SVP on H to F, and def2-TZVP on heavier atoms without the main groups' f functions, with diffuse functions on N, chalcogens and halogens. Every structure, vibration and energy here is from DFT or beyond. ", "energies": "Final energies are single points by PySCF, in the def2-TZVPD basis with density fitting, in SMD's continuum of water at 25 °C, with SMD18's radii for Br and I and at least 2 Å for each metal. Elements past Kr have def2's scalar-relativistic core potentials, and there is no other relativity, no spin–orbit coupling and no counterpoise correction. The second continuum is C-PCM, with 1.2 times the van der Waals radii (1.32 Å for H, and at least 2.4 Å for metals) and no surface tensions. The values in a vacuum are on the same structures. There most ions with two or more negative charges don't bind their last electrons, which only the basis holds in. CCSD(T) is a composite estimate of its basis limit in a vacuum, with ωB97M-V's solvation energy added: Hartree–Fock in quadruple zeta, MP2's correlation extrapolated from triple and quadruple zeta (both by PySCF), and Psi4's DLPNO-CCSD(T) less its local MP2 in triple zeta, with its normal cut-offs, but for a tight one on pairs and looser ones on triples. The bases are jun-cc-pV(n+d)Z for H, B to F and Al to Cl, cc-pwCVnZ for the d block, and aug-cc-pwCVnZ less its highest diffuse shell for the heavier p block, with core potentials from Cu on. The d block's outer cores and the heavier p block's d shells are correlated, and other cores are frozen. On 14 small reactions of ours, the local approximation was 0.014 eV (0.6% of their mean size) from canonical CCSD(T) on average, and at most 0.04 eV (3%), and bound every complex a little too weakly.", "charges_and_bond_orders": "Charges, Wiberg's bond orders (both in intrinsic atomic orbitals) and frontier levels are ωB97M-V's in SMD. Atoms are numbered by their lines in that point's own structure, and angles are in degrees.", "free_energies": "A free energy adds to each method's energy the zero-point and thermal terms of a rigid rotor and harmonic oscillator, with Grimme's free-rotor entropy for soft modes, at 1 mol/L. Each state is the lowest arrangement that was found for it, with no symmetry number or entropy of conformers, so values are for one bond. Changes of conformer and of hydrogen bonds, the moves of protons away from an intermediate's centre or within the reactants' and products' complexes, and a metal's uptake of water are all taken to be fast.", "barriers_and_rates": "The barrier is the largest rise in free energy along the path, from the separate reactants, their complex, or any intermediate that is reached before that rise's top. B3LYP-D4, with estimated thermal terms, judges which minima off the path are so reached. But where such a minimum seemed deep enough to raise the barrier, and its way in lay within about 30 kJ/mol of that top, ωB97M-V at 25 °C settles it for all methods. Every method's barrier is along the path that is lowest by ωB97M-V, which needn't be its own lowest. Rates are Eyring's, with no tunnelling or recrossing. The continuum is that of pure water at 25 °C at every temperature, which is a rough stand-in for a hot or concentrated bath, and its own entropy is counted in the energy. Bringing molecules together costs a gas's entropy here, so a barrier from the separate reactants probably grows too fast with temperature, by roughly 15 kJ/mol in 100 K, and these rates give no reliable activation energy."}, "known_errors": "These calculations missed their check against measurements, in every method. On 31 measured rates of molecules in water, ωB97M-V's barriers are 13 kJ/mol (17%) off on average, which is over a hundredfold in rate. It orders 49 of 53 clearly different pairs of molecules' rates rightly, but its differences are about as far off as the measured ones are large. Against 19 etch rates of Si, Ge and their compounds, each taken as one site's barrier, it's 27 kJ/mol (30%) off, and orders only 16 of 21 clear pairs rightly, so it doesn't predict selectivities. Its 22 activation energies are 30 kJ/mol (51%) too low on average. No molecule tested an oxidation, fluoride's attack on Si, or any bond of Si or Ge but Si–O, and nothing tested HfO₂, ZrO₂, a low-k film or any III–V compound but AlN. For Si–N bonds, ωB97M-V's barriers are 38 kJ/mol (40%) too low on average against six etch rates of silicon nitride, and they wrongly make it faster than silica in dilute HF. Water's own path also runs in such a bath, so a barrier above water's doesn't mean that this etchant slows the step. In our own tests, three new searches in place of the one, with an earlier and less thorough way of following them up, moved 102 barriers by 4 kJ/mol (6%) on average, 13 of them by over 10, and by at most 26. Converging and vibrating the structures again in a triple-zeta basis on every atom moved 21 smaller cases' barriers by 1.2 kJ/mol (1.4%) on average, and by at most 4. The forces leave out the grid's response. Adding it, on a finer grid, moved 34 structures' free energies by 0.3 kJ/mol on average (0.4% of a typical barrier), and by at most 3.", "separate_reactants": {"about": "The zero of every level is the cluster alone at 1 mol/L, and the etchant together with its waters at 1 mol/L, each in the continuum.", "cluster": {"centre": "Si2", "centre's_charge": 1.75, "centre's_neighbours": [{"atoms": "Si2–N5", "group": "NH(Si), which leaves", "length_ang": 1.757, "bond_order": 0.67, "charge": -1.23, "hydrogen_bonds_accepted": 0}, {"atoms": "Si2–N1", "group": "NH₂", "length_ang": 1.707, "bond_order": 0.84, "charge": -1.05, "hydrogen_bonds_accepted": 0, "angle_from_the_leaving_atom": 119}, {"atoms": "Si2–N3", "group": "NH₂", "length_ang": 1.72, "bond_order": 0.79, "charge": -1.05, "hydrogen_bonds_accepted": 0, "angle_from_the_leaving_atom": 101}, {"atoms": "Si2–N4", "group": "NH₂", "length_ang": 1.71, "bond_order": 0.83, "charge": -1.05, "hydrogen_bonds_accepted": 0, "angle_from_the_leaving_atom": 103}], "highest_filled_eV": -9.478, "lowest_empty_eV": 0.656}, "etchant_with_its_waters": {"molecules": "H₃PO₄ + 4 H₂O", "highest_filled_eV": -11.133}}, "mechanism": "associative: the centre takes a new group, and the bond breaks afterwards", "lowest_path_found": [{"point": "the reactants' complex", "molecules": "Si₂H₈N₄F₃⁺ + H₂PO₄⁻ + 4 H₂O", "free_energy_at_25_C_kJ_per_mol": {"ωB97M-V": -0.2, "PBE0-D3(BJ)": -9.1, "r²SCAN-D4": -10.4, "LC-ωPBE-D3(BJ)": -5.2, "ωB97M-V in C-PCM": 10.0}, "energy_without_thermal_terms_by_ωB97M-V_kJ_per_mol": -74.1, "centre": "Si2", "centre's_charge": 1.79, "centre's_neighbours": [{"atoms": "Si2–N5", "group": "NH(Si), which leaves", "length_ang": 1.708, "bond_order": 0.79, "charge": -1.22, "hydrogen_bonds_accepted": 0}, {"atoms": "Si2–N1", "group": "NH₂", "length_ang": 1.693, "bond_order": 0.87, "charge": -1.04, "hydrogen_bonds_accepted": 0, "angle_from_the_leaving_atom": 108}, {"atoms": "Si2–N3", "group": "NH₃", "length_ang": 1.83, "bond_order": 0.58, "charge": -0.8, "hydrogen_bonds_accepted": 0, "angle_from_the_leaving_atom": 110}, {"atoms": "Si2–N4", "group": "NH₂", "length_ang": 1.71, "bond_order": 0.82, "charge": -1.02, "hydrogen_bonds_accepted": 1, "angle_from_the_leaving_atom": 107}]}, {"point": "saddle 1", "what": "Between the two ends of its descents, Si2–O17 forms.", "unstable_mode_per_cm": "65i", "that_mode_mostly_changes": ["Si2–O17"], "free_energy_at_25_C_kJ_per_mol": {"ωB97M-V": 14.3, "PBE0-D3(BJ)": 12.1, "r²SCAN-D4": 9.7, "LC-ωPBE-D3(BJ)": 9.1, "ωB97M-V in C-PCM": 24.9}, "energy_without_thermal_terms_by_ωB97M-V_kJ_per_mol": -54.5, "centre": "Si2", "centre's_charge": 1.76, "centre's_neighbours": [{"atoms": "Si2–N5", "group": "NH(Si), which leaves", "length_ang": 1.728, "bond_order": 0.73, "charge": -1.22, "hydrogen_bonds_accepted": 0}, {"atoms": "Si2–N1", "group": "NH₂", "length_ang": 1.73, "bond_order": 0.79, "charge": -0.99, "hydrogen_bonds_accepted": 1, "angle_from_the_leaving_atom": 112}, {"atoms": "Si2–N3", "group": "NH₂", "length_ang": 1.686, "bond_order": 0.9, "charge": -1.03, "hydrogen_bonds_accepted": 0, "angle_from_the_leaving_atom": 118}, {"atoms": "Si2–N4", "group": "NH₃", "length_ang": 1.861, "bond_order": 0.55, "charge": -0.78, "hydrogen_bonds_accepted": 0, "angle_from_the_leaving_atom": 100}, {"atoms": "Si2–O17", "group": "OH₂", "length_ang": 2.546, "bond_order": 0.13, "charge": -0.78, "hydrogen_bonds_accepted": 0, "angle_from_the_leaving_atom": 85}]}, {"point": "intermediate 1", "what": "an adduct", "molecules": "Si₂H₁₀N₄OF₃⁺ + H₂PO₄⁻ + 3 H₂O", "free_energy_at_25_C_kJ_per_mol": {"ωB97M-V": -4.8, "PBE0-D3(BJ)": -12.9, "r²SCAN-D4": -18.6, "LC-ωPBE-D3(BJ)": -12.7, "ωB97M-V in C-PCM": 13.6}, "energy_without_thermal_terms_by_ωB97M-V_kJ_per_mol": -94.9, "centre": "Si2", "centre's_charge": 1.73, "centre's_neighbours": [{"atoms": "Si2–N5", "group": "NH(Si), which leaves", "length_ang": 1.747, "bond_order": 0.72, "charge": -1.21, "hydrogen_bonds_accepted": 0}, {"atoms": "Si2–N1", "group": "NH₂", "length_ang": 1.748, "bond_order": 0.76, "charge": -0.98, "hydrogen_bonds_accepted": 1, "angle_from_the_leaving_atom": 120}, {"atoms": "Si2–N3", "group": "NH₃", "length_ang": 1.939, "bond_order": 0.48, "charge": -0.77, "hydrogen_bonds_accepted": 0, "angle_from_the_leaving_atom": 94}, {"atoms": "Si2–N4", "group": "NH₂", "length_ang": 1.745, "bond_order": 0.77, "charge": -0.99, "hydrogen_bonds_accepted": 1, "angle_from_the_leaving_atom": 120}, {"atoms": "Si2–O16", "group": "OH₂", "length_ang": 1.909, "bond_order": 0.4, "charge": -0.7, "hydrogen_bonds_accepted": 0, "angle_from_the_leaving_atom": 87}]}, {"point": "saddle 2", "what": "Between the two ends of its descents, H24 moves from O14 to N4.", "unstable_mode_per_cm": "873i", "that_mode_mostly_changes": ["N4–H24", "O14–H24"], "free_energy_at_25_C_kJ_per_mol": {"ωB97M-V": -6.5, "PBE0-D3(BJ)": -18.2, "r²SCAN-D4": -26.8, "LC-ωPBE-D3(BJ)": -19.0, "ωB97M-V in C-PCM": 11.1}, "energy_without_thermal_terms_by_ωB97M-V_kJ_per_mol": -74.6, "note": "By ωB97M-V, with the thermal terms, it lies under a neighbouring minimum, and so is no barrier from that side.", "centre": "Si2", "centre's_charge": 1.75, "centre's_neighbours": [{"atoms": "Si2–N5", "group": "NH(Si), which leaves", "length_ang": 1.751, "bond_order": 0.71, "charge": -1.21, "hydrogen_bonds_accepted": 0}, {"atoms": "Si2–N1", "group": "NH₂", "length_ang": 1.7, "bond_order": 0.87, "charge": -1.03, "hydrogen_bonds_accepted": 0, "angle_from_the_leaving_atom": 124}, {"atoms": "Si2–N3", "group": "NH₃", "length_ang": 1.968, "bond_order": 0.46, "charge": -0.77, "hydrogen_bonds_accepted": 0, "angle_from_the_leaving_atom": 91}, {"atoms": "Si2–N4", "group": "NH₂", "length_ang": 1.791, "bond_order": 0.65, "charge": -0.91, "hydrogen_bonds_accepted": 1, "angle_from_the_leaving_atom": 116}, {"atoms": "Si2–O16", "group": "OH₂", "length_ang": 1.856, "bond_order": 0.44, "charge": -0.72, "hydrogen_bonds_accepted": 0, "angle_from_the_leaving_atom": 88}], "other_changing_bonds": [{"atoms": "N4–H24", "length_ang": 1.327, "bond_order": 0.39}, {"atoms": "O14–H24", "length_ang": 1.182, "bond_order": 0.45}]}, {"point": "intermediate 2", "what": "an adduct", "molecules": "Si₂H₁₁N₄OF₃²⁺ + HPO₄²⁻ + 3 H₂O", "free_energy_at_25_C_kJ_per_mol": {"ωB97M-V": -2.7, "PBE0-D3(BJ)": -13.3, "r²SCAN-D4": -21.6, "LC-ωPBE-D3(BJ)": -15.7, "ωB97M-V in C-PCM": 23.0}, "energy_without_thermal_terms_by_ωB97M-V_kJ_per_mol": -82.7, "centre": "Si2", "centre's_charge": 1.75, "centre's_neighbours": [{"atoms": "Si2–N5", "group": "NH(Si), which leaves", "length_ang": 1.742, "bond_order": 0.73, "charge": -1.21, "hydrogen_bonds_accepted": 0}, {"atoms": "Si2–N1", "group": "NH₂", "length_ang": 1.692, "bond_order": 0.9, "charge": -1.03, "hydrogen_bonds_accepted": 0, "angle_from_the_leaving_atom": 128}, {"atoms": "Si2–N3", "group": "NH₃", "length_ang": 1.964, "bond_order": 0.46, "charge": -0.77, "hydrogen_bonds_accepted": 0, "angle_from_the_leaving_atom": 90}, {"atoms": "Si2–N4", "group": "NH₃", "length_ang": 1.844, "bond_order": 0.56, "charge": -0.8, "hydrogen_bonds_accepted": 0, "angle_from_the_leaving_atom": 114}, {"atoms": "Si2–O16", "group": "OH₂", "length_ang": 1.824, "bond_order": 0.47, "charge": -0.73, "hydrogen_bonds_accepted": 0, "angle_from_the_leaving_atom": 89}]}, {"point": "saddle 3", "what": "Between the two ends of its descents, H27 moves from O10 to O11 and H32 moves from O16 to O10.", "unstable_mode_per_cm": "673i", "that_mode_mostly_changes": ["O10–H32", "O16–H32"], "free_energy_at_25_C_kJ_per_mol": {"ωB97M-V": -6.6, "PBE0-D3(BJ)": -19.2, "r²SCAN-D4": -28.0, "LC-ωPBE-D3(BJ)": -19.9, "ωB97M-V in C-PCM": 11.1}, "energy_without_thermal_terms_by_ωB97M-V_kJ_per_mol": -82.6, "note": "By ωB97M-V, with the thermal terms, it lies under a neighbouring minimum, and so is no barrier from that side.", "centre": "Si2", "centre's_charge": 1.74, "centre's_neighbours": [{"atoms": "Si2–N5", "group": "NH(Si), which leaves", "length_ang": 1.742, "bond_order": 0.72, "charge": -1.21, "hydrogen_bonds_accepted": 0}, {"atoms": "Si2–N1", "group": "NH₂", "length_ang": 1.697, "bond_order": 0.89, "charge": -1.02, "hydrogen_bonds_accepted": 0, "angle_from_the_leaving_atom": 127}, {"atoms": "Si2–N3", "group": "NH₃", "length_ang": 1.961, "bond_order": 0.47, "charge": -0.77, "hydrogen_bonds_accepted": 0, "angle_from_the_leaving_atom": 92}, {"atoms": "Si2–N4", "group": "NH₃", "length_ang": 1.862, "bond_order": 0.54, "charge": -0.8, "hydrogen_bonds_accepted": 0, "angle_from_the_leaving_atom": 111}, {"atoms": "Si2–O16", "group": "OH₂", "length_ang": 1.799, "bond_order": 0.5, "charge": -0.78, "hydrogen_bonds_accepted": 0, "angle_from_the_leaving_atom": 90}], "other_changing_bonds": [{"atoms": "O10–H27", "length_ang": 1.053, "bond_order": 0.6}, {"atoms": "O10–H32", "length_ang": 1.226, "bond_order": 0.41}, {"atoms": "O11–H27", "length_ang": 1.453, "bond_order": 0.23}, {"atoms": "O16–H32", "length_ang": 1.19, "bond_order": 0.43}]}, {"point": "intermediate 3", "what": "an adduct", "molecules": "Si₂H₁₀N₄OF₃⁺ + H₂PO₄⁻ + 3 H₂O", "free_energy_at_25_C_kJ_per_mol": {"ωB97M-V": -45.4, "PBE0-D3(BJ)": -51.6, "r²SCAN-D4": -53.9, "LC-ωPBE-D3(BJ)": -53.5, "ωB97M-V in C-PCM": -31.9}, "energy_without_thermal_terms_by_ωB97M-V_kJ_per_mol": -134.8, "centre": "Si2", "centre's_charge": 1.76, "centre's_neighbours": [{"atoms": "Si2–N5", "group": "NH(Si), which leaves", "length_ang": 1.754, "bond_order": 0.66, "charge": -1.25, "hydrogen_bonds_accepted": 0}, {"atoms": "Si2–N1", "group": "NH₃", "length_ang": 1.968, "bond_order": 0.45, "charge": -0.77, "hydrogen_bonds_accepted": 0, "angle_from_the_leaving_atom": 92}, {"atoms": "Si2–N3", "group": "NH₃", "length_ang": 1.984, "bond_order": 0.43, "charge": -0.75, "hydrogen_bonds_accepted": 0, "angle_from_the_leaving_atom": 92}, {"atoms": "Si2–N4", "group": "NH₂", "length_ang": 1.703, "bond_order": 0.87, "charge": -1.03, "hydrogen_bonds_accepted": 0, "angle_from_the_leaving_atom": 118}, {"atoms": "Si2–O17", "group": "OH", "length_ang": 1.665, "bond_order": 0.72, "charge": -0.89, "hydrogen_bonds_accepted": 1, "angle_from_the_leaving_atom": 113}]}, {"point": "saddle 4", "what": "Between the two ends of its descents, H28 moves from O11 to N5.", "unstable_mode_per_cm": "770i", "that_mode_mostly_changes": ["O11–H28", "N5–H28"], "free_energy_at_25_C_kJ_per_mol": {"ωB97M-V": 0.0, "PBE0-D3(BJ)": -10.3, "r²SCAN-D4": -19.7, "LC-ωPBE-D3(BJ)": -12.1, "ωB97M-V in C-PCM": 22.6}, "energy_without_thermal_terms_by_ωB97M-V_kJ_per_mol": -85.0, "note": "By ωB97M-V, with the thermal terms, it lies under a neighbouring minimum, and so is no barrier from that side.", "centre": "Si2", "centre's_charge": 1.74, "centre's_neighbours": [{"atoms": "Si2–N5", "group": "NH₂(Si), which leaves", "length_ang": 1.943, "bond_order": 0.47, "charge": -1.06, "hydrogen_bonds_accepted": 0}, {"atoms": "Si2–N1", "group": "NH₂", "length_ang": 1.692, "bond_order": 0.89, "charge": -1.02, "hydrogen_bonds_accepted": 0, "angle_from_the_leaving_atom": 94}, {"atoms": "Si2–N3", "group": "NH₃", "length_ang": 1.951, "bond_order": 0.47, "charge": -0.77, "hydrogen_bonds_accepted": 0, "angle_from_the_leaving_atom": 174}, {"atoms": "Si2–N4", "group": "NH₃", "length_ang": 1.851, "bond_order": 0.55, "charge": -0.8, "hydrogen_bonds_accepted": 0, "angle_from_the_leaving_atom": 89}, {"atoms": "Si2–O17", "group": "OH", "length_ang": 1.658, "bond_order": 0.73, "charge": -0.89, "hydrogen_bonds_accepted": 1, "angle_from_the_leaving_atom": 85}], "other_changing_bonds": [{"atoms": "N5–H28", "length_ang": 1.225, "bond_order": 0.49}, {"atoms": "O11–H28", "length_ang": 1.299, "bond_order": 0.34}]}, {"point": "intermediate 4", "what": "an adduct", "molecules": "Si₂H₁₁N₄OF₃²⁺ + HPO₄²⁻ + 3 H₂O", "free_energy_at_25_C_kJ_per_mol": {"ωB97M-V": 2.6, "PBE0-D3(BJ)": -5.1, "r²SCAN-D4": -14.4, "LC-ωPBE-D3(BJ)": -9.3, "ωB97M-V in C-PCM": 29.7}, "energy_without_thermal_terms_by_ωB97M-V_kJ_per_mol": -86.1, "centre": "Si2", "centre's_charge": 1.75, "centre's_neighbours": [{"atoms": "Si2–N5", "group": "NH₂(Si), which leaves", "length_ang": 1.996, "bond_order": 0.42, "charge": -1.01, "hydrogen_bonds_accepted": 0}, {"atoms": "Si2–N1", "group": "NH₂", "length_ang": 1.687, "bond_order": 0.9, "charge": -1.02, "hydrogen_bonds_accepted": 0, "angle_from_the_leaving_atom": 93}, {"atoms": "Si2–N3", "group": "NH₃", "length_ang": 1.93, "bond_order": 0.49, "charge": -0.77, "hydrogen_bonds_accepted": 0, "angle_from_the_leaving_atom": 174}, {"atoms": "Si2–N4", "group": "NH₃", "length_ang": 1.85, "bond_order": 0.56, "charge": -0.8, "hydrogen_bonds_accepted": 0, "angle_from_the_leaving_atom": 88}, {"atoms": "Si2–O17", "group": "OH", "length_ang": 1.651, "bond_order": 0.74, "charge": -0.89, "hydrogen_bonds_accepted": 1, "angle_from_the_leaving_atom": 83}]}, {"point": "saddle 5", "what": "Between the two ends of its descents, H29 moves from N4 to O13.", "unstable_mode_per_cm": "933i", "that_mode_mostly_changes": ["N4–H29", "O13–H29"], "free_energy_at_25_C_kJ_per_mol": {"ωB97M-V": -2.2, "PBE0-D3(BJ)": -10.7, "r²SCAN-D4": -21.1, "LC-ωPBE-D3(BJ)": -13.4, "ωB97M-V in C-PCM": 19.3}, "energy_without_thermal_terms_by_ωB97M-V_kJ_per_mol": -79.1, "note": "By ωB97M-V, with the thermal terms, it lies under a neighbouring minimum, and so is no barrier from that side.", "centre": "Si2", "centre's_charge": 1.75, "centre's_neighbours": [{"atoms": "Si2–N5", "group": "NH₂(Si), which leaves", "length_ang": 2.032, "bond_order": 0.4, "charge": -1.0, "hydrogen_bonds_accepted": 0}, {"atoms": "Si2–N1", "group": "NH₂", "length_ang": 1.694, "bond_order": 0.88, "charge": -1.03, "hydrogen_bonds_accepted": 0, "angle_from_the_leaving_atom": 92}, {"atoms": "Si2–N3", "group": "NH₃", "length_ang": 1.933, "bond_order": 0.49, "charge": -0.77, "hydrogen_bonds_accepted": 0, "angle_from_the_leaving_atom": 174}, {"atoms": "Si2–N4", "group": "NH₂", "length_ang": 1.796, "bond_order": 0.64, "charge": -0.9, "hydrogen_bonds_accepted": 1, "angle_from_the_leaving_atom": 89}, {"atoms": "Si2–O17", "group": "OH", "length_ang": 1.662, "bond_order": 0.71, "charge": -0.89, "hydrogen_bonds_accepted": 1, "angle_from_the_leaving_atom": 82}], "other_changing_bonds": [{"atoms": "N4–H29", "length_ang": 1.299, "bond_order": 0.42}, {"atoms": "O13–H29", "length_ang": 1.21, "bond_order": 0.42}]}, {"point": "intermediate 5", "what": "an adduct", "molecules": "Si₂H₁₀N₄OF₃⁺ + H₂PO₄⁻ + 3 H₂O", "free_energy_at_25_C_kJ_per_mol": {"ωB97M-V": -8.2, "PBE0-D3(BJ)": -10.2, "r²SCAN-D4": -18.2, "LC-ωPBE-D3(BJ)": -14.6, "ωB97M-V in C-PCM": 9.5}, "energy_without_thermal_terms_by_ωB97M-V_kJ_per_mol": -91.5, "centre": "Si2", "centre's_charge": 1.74, "centre's_neighbours": [{"atoms": "Si2–N5", "group": "NH₂(Si), which leaves", "length_ang": 2.058, "bond_order": 0.37, "charge": -0.99, "hydrogen_bonds_accepted": 0}, {"atoms": "Si2–N1", "group": "NH₂", "length_ang": 1.702, "bond_order": 0.86, "charge": -1.03, "hydrogen_bonds_accepted": 0, "angle_from_the_leaving_atom": 91}, {"atoms": "Si2–N3", "group": "NH₃", "length_ang": 1.934, "bond_order": 0.48, "charge": -0.77, "hydrogen_bonds_accepted": 0, "angle_from_the_leaving_atom": 174}, {"atoms": "Si2–N4", "group": "NH₂", "length_ang": 1.755, "bond_order": 0.73, "charge": -0.99, "hydrogen_bonds_accepted": 1, "angle_from_the_leaving_atom": 89}, {"atoms": "Si2–O17", "group": "OH", "length_ang": 1.673, "bond_order": 0.69, "charge": -0.89, "hydrogen_bonds_accepted": 1, "angle_from_the_leaving_atom": 82}]}, {"point": "saddle 6", "what": "Between the two ends of its descents, Si2–N5 breaks.", "unstable_mode_per_cm": "57i", "that_mode_mostly_changes": ["Si2–N5"], "free_energy_at_25_C_kJ_per_mol": {"ωB97M-V": 2.9, "PBE0-D3(BJ)": 3.0, "r²SCAN-D4": -5.1, "LC-ωPBE-D3(BJ)": 1.5, "ωB97M-V in C-PCM": 21.8}, "energy_without_thermal_terms_by_ωB97M-V_kJ_per_mol": -74.1, "centre": "Si2", "centre's_charge": 1.79, "centre's_neighbours": [{"atoms": "Si2–N5", "group": "NH₂(Si), which leaves", "length_ang": 2.639, "bond_order": 0.13, "charge": -1.04, "hydrogen_bonds_accepted": 0}, {"atoms": "Si2–N1", "group": "NH₂", "length_ang": 1.692, "bond_order": 0.88, "charge": -1.04, "hydrogen_bonds_accepted": 0, "angle_from_the_leaving_atom": 86}, {"atoms": "Si2–N3", "group": "NH₃", "length_ang": 1.869, "bond_order": 0.55, "charge": -0.77, "hydrogen_bonds_accepted": 0, "angle_from_the_leaving_atom": 174}, {"atoms": "Si2–N4", "group": "NH₂", "length_ang": 1.732, "bond_order": 0.77, "charge": -1.0, "hydrogen_bonds_accepted": 1, "angle_from_the_leaving_atom": 81}, {"atoms": "Si2–O17", "group": "OH", "length_ang": 1.641, "bond_order": 0.75, "charge": -0.89, "hydrogen_bonds_accepted": 1, "angle_from_the_leaving_atom": 76}]}, {"point": "the products' complex", "molecules": "SiH₁₀N₃O₂⁺ + SiH₂NF₃ + H₂PO₄⁻ + 2 H₂O", "free_energy_at_25_C_kJ_per_mol": {"ωB97M-V": -89.7, "PBE0-D3(BJ)": -87.1, "r²SCAN-D4": -98.3, "LC-ωPBE-D3(BJ)": -93.3, "ωB97M-V in C-PCM": -78.4}, "energy_without_thermal_terms_by_ωB97M-V_kJ_per_mol": -173.2, "centre": "Si2", "centre's_charge": 1.79, "centre's_neighbours": [{"atoms": "Si2–N5", "group": "NH₂(Si), which leaves", "length_ang": 3.709, "bond_order": 0, "charge": -1.06, "hydrogen_bonds_accepted": 0}, {"atoms": "Si2–N1", "group": "NH₂", "length_ang": 1.716, "bond_order": 0.81, "charge": -1.03, "hydrogen_bonds_accepted": 0}, {"atoms": "Si2–N3", "group": "NH₃", "length_ang": 1.957, "bond_order": 0.44, "charge": -0.76, "hydrogen_bonds_accepted": 0}, {"atoms": "Si2–N4", "group": "NH₃", "length_ang": 1.969, "bond_order": 0.45, "charge": -0.77, "hydrogen_bonds_accepted": 0}, {"atoms": "Si2–O16", "group": "OH", "length_ang": 1.657, "bond_order": 0.72, "charge": -0.94, "hydrogen_bonds_accepted": 1}, {"atoms": "Si2–O17", "group": "OH", "length_ang": 1.671, "bond_order": 0.71, "charge": -0.92, "hydrogen_bonds_accepted": 0}]}], "another_path": {"mechanism": "associative: the centre takes a new group, and the bond breaks afterwards", "points": ["the reactants' complex", "saddle 1", "intermediate 1", "saddle 2", "intermediate 2", "saddle 3", "intermediate 3", "saddle 4", "intermediate 4", {"point": "saddle 7", "what": "Between the two ends of its descents, Si2–N5 breaks.", "unstable_mode_per_cm": "103i", "that_mode_mostly_changes": ["Si2–N5"], "free_energy_at_25_C_kJ_per_mol": {"ωB97M-V": 4.3, "PBE0-D3(BJ)": -4.5, "r²SCAN-D4": -11.4, "LC-ωPBE-D3(BJ)": -3.8, "ωB97M-V in C-PCM": 18.5}, "energy_without_thermal_terms_by_ωB97M-V_kJ_per_mol": -80.9, "centre": "Si2", "centre's_charge": 1.79, "centre's_neighbours": [{"atoms": "Si2–N5", "group": "NH₂(Si), which leaves", "length_ang": 2.347, "bond_order": 0.23, "charge": -1.02, "hydrogen_bonds_accepted": 0}, {"atoms": "Si2–N1", "group": "NH₃", "length_ang": 1.876, "bond_order": 0.53, "charge": -0.78, "hydrogen_bonds_accepted": 0, "angle_from_the_leaving_atom": 173}, {"atoms": "Si2–N3", "group": "NH₂", "length_ang": 1.677, "bond_order": 0.93, "charge": -1.02, "hydrogen_bonds_accepted": 0, "angle_from_the_leaving_atom": 88}, {"atoms": "Si2–N4", "group": "NH₃", "length_ang": 1.823, "bond_order": 0.59, "charge": -0.82, "hydrogen_bonds_accepted": 0, "angle_from_the_leaving_atom": 81}, {"atoms": "Si2–O17", "group": "OH", "length_ang": 1.618, "bond_order": 0.8, "charge": -0.94, "hydrogen_bonds_accepted": 0, "angle_from_the_leaving_atom": 81}]}, "the products' complex"]}, "other_minima": [{"point": "intermediate 6", "what": "an adduct", "molecules": "Si₂H₁₂PN₄O₅F₃ + 3 H₂O", "free_energy_at_25_C_kJ_per_mol": {"ωB97M-V": -115.0, "PBE0-D3(BJ)": -113.5, "r²SCAN-D4": -119.3, "LC-ωPBE-D3(BJ)": -125.6, "ωB97M-V in C-PCM": -98.7}, "energy_without_thermal_terms_by_ωB97M-V_kJ_per_mol": -213.7, "centre": "Si2", "centre's_charge": 1.74, "centre's_neighbours": [{"atoms": "Si2–N5", "group": "NH(Si), which leaves", "length_ang": 1.811, "bond_order": 0.61, "charge": -1.21, "hydrogen_bonds_accepted": 0}, {"atoms": "Si2–N1", "group": "NH₃", "length_ang": 1.958, "bond_order": 0.46, "charge": -0.76, "hydrogen_bonds_accepted": 0, "angle_from_the_leaving_atom": 94}, {"atoms": "Si2–N3", "group": "NH₃", "length_ang": 1.962, "bond_order": 0.46, "charge": -0.76, "hydrogen_bonds_accepted": 0, "angle_from_the_leaving_atom": 93}, {"atoms": "Si2–N4", "group": "NH₃", "length_ang": 1.958, "bond_order": 0.47, "charge": -0.76, "hydrogen_bonds_accepted": 0, "angle_from_the_leaving_atom": 177}, {"atoms": "Si2–O11", "group": "O(P)", "length_ang": 1.773, "bond_order": 0.52, "charge": -0.99, "hydrogen_bonds_accepted": 0, "angle_from_the_leaving_atom": 86}, {"atoms": "Si2–O18", "group": "OH", "length_ang": 1.722, "bond_order": 0.62, "charge": -0.95, "hydrogen_bonds_accepted": 0, "angle_from_the_leaving_atom": 96}]}], "ways_into_side_wells": [{"from": "intermediate 3", "to": "intermediate 6", "point": "saddle 8", "what": "Between the two ends of its descents, Si2–O11 forms and H33 moves from O15 to N1.", "unstable_mode_per_cm": "69i", "that_mode_mostly_changes": ["Si2–O11"], "free_energy_at_25_C_kJ_per_mol": {"ωB97M-V": -25.3, "PBE0-D3(BJ)": -24.8, "r²SCAN-D4": -31.1, "LC-ωPBE-D3(BJ)": -31.2, "ωB97M-V in C-PCM": -14.1}, "energy_without_thermal_terms_by_ωB97M-V_kJ_per_mol": -103.5, "centre": "Si2", "centre's_charge": 1.76, "centre's_neighbours": [{"atoms": "Si2–N5", "group": "NH(Si), which leaves", "length_ang": 1.754, "bond_order": 0.68, "charge": -1.22, "hydrogen_bonds_accepted": 0}, {"atoms": "Si2–N1", "group": "NH₂", "length_ang": 1.765, "bond_order": 0.74, "charge": -0.97, "hydrogen_bonds_accepted": 1, "angle_from_the_leaving_atom": 109}, {"atoms": "Si2–N3", "group": "NH₃", "length_ang": 1.966, "bond_order": 0.46, "charge": -0.76, "hydrogen_bonds_accepted": 0, "angle_from_the_leaving_atom": 98}, {"atoms": "Si2–N4", "group": "NH₃", "length_ang": 1.954, "bond_order": 0.47, "charge": -0.76, "hydrogen_bonds_accepted": 0, "angle_from_the_leaving_atom": 98}, {"atoms": "Si2–O11", "group": "O(P)", "length_ang": 2.761, "bond_order": 0.09, "charge": -1.06, "hydrogen_bonds_accepted": 1, "angle_from_the_leaving_atom": 167}, {"atoms": "Si2–O16", "group": "OH", "length_ang": 1.683, "bond_order": 0.69, "charge": -0.91, "hydrogen_bonds_accepted": 0, "angle_from_the_leaving_atom": 98}], "other_changing_bonds": [{"atoms": "O15–H33", "length_ang": 1.029, "bond_order": 0.65}]}], "net_reaction": {"about": "That bond's reaction with the neutral reagent, between separate molecules in the continuum with no explicit water, each at 1 mol/L but for water, which is pure. Against eight measured equilibria, ωB97M-V's net reactions are 28 kJ/mol (109%) too favourable for the four in which HF replaces a borate's OH, and 6 (47%) off on average for the rest.", "smiles": "N[Si](N)(N)N[Si](F)(F)F + O >> N[Si](F)(F)F + N[Si](N)(N)O", "free_energy_at_25_C_kJ_per_mol": {"ωB97M-V": -38.8, "PBE0-D3(BJ)": -36.0, "r²SCAN-D4": -40.6, "LC-ωPBE-D3(BJ)": -35.6, "CCSD(T)": -38.8, "ωB97M-V in C-PCM": -42.6}, "energy_without_thermal_terms_by_ωB97M-V_kJ_per_mol": -18.6}, "other_saddles_or_held_points": {"about": "These are the structures' own B3LYP-D4 energies, with no thermal terms, above the reactants' complex. None is on the paths above.", "list": [{"between": ["an adduct", "an adduct"], "is_a_saddle": true, "energy_kJ_per_mol": -24.5, "changing_bonds_ang": ["N–H 1.31", "O–H 1.20"]}, {"between": ["intermediate 6", "an adduct"], "is_a_saddle": true, "energy_kJ_per_mol": -23.9, "changing_bonds_ang": ["Si–O 2.94"]}, {"between": ["intermediate 3", "an adduct"], "is_a_saddle": true, "energy_kJ_per_mol": -20.6, "changing_bonds_ang": ["N–H 1.34", "O–H 1.18"]}, {"between": ["intermediate 6", "an adduct"], "is_a_saddle": true, "energy_kJ_per_mol": -18.4, "changing_bonds_ang": ["Si–O 2.77"]}, {"between": ["an adduct", "an adduct"], "is_a_saddle": true, "energy_kJ_per_mol": -16.3, "changing_bonds_ang": ["N–H 1.51", "O–H 1.18", "O–H 1.08", "O–H 1.24"]}, {"between": ["the reactants' complex", "an adduct"], "is_a_saddle": true, "energy_kJ_per_mol": 27.3, "changing_bonds_ang": ["Si–O 2.40"]}]}, "starts_in_the_search": 8965, "series": ["Si(NH₂)₃ bound to N, in which what changes is the group that leaves", "Si(NH₂)₃–NHSiF₃ with each etchant"], "structures_ang": {"the separate cluster": ["N 0.958 1.540 -1.154", "Si -0.173 0.371 -0.635", "N -1.023 1.132 0.652", "N -0.908 -0.220 -2.062", "N 0.402 -1.086 0.161", "Si 0.631 -1.305 1.794", "F -0.702 -1.359 2.674", "F 1.518 -0.186 2.509", "F 1.370 -2.691 2.084", "H 1.450 2.126 -0.484", "H 1.519 1.382 -1.987", "H -1.227 2.128 0.588", "H -1.792 0.649 1.112", "H -1.236 0.429 -2.774", "H -1.487 -1.055 -2.037", "H 0.701 -1.854 -0.442"], "the reactants' complex": ["N -0.270 -3.779 0.045", "Si -0.023 -2.360 0.933", "N -1.661 -1.548 0.860", "N 0.333 -2.288 2.605", "N 1.142 -1.412 0.120", "Si 1.518 -1.354 -1.507", "F 2.203 0.030 -1.884", "F 0.294 -1.589 -2.493", "F 2.573 -2.466 -1.956", "O 2.173 0.914 1.509", "O 0.533 2.498 0.131", "P -0.941 1.908 -0.055", "O -0.833 0.817 -1.213", "O -1.363 1.140 1.178", "O -1.806 3.062 -0.478", "O 0.221 0.536 3.323", "O -0.279 1.823 -3.599", "O -1.269 4.238 -2.836", "H -1.157 -4.279 0.086", "H 0.501 -4.427 -0.114", "H -2.320 -1.898 1.569", "H -2.121 -1.673 -0.051", "H 1.294 -2.503 2.879", "H -0.307 -2.756 3.248", "H 1.587 -0.655 0.669", "H 3.048 1.220 1.791", "H 1.614 0.830 2.327", "H 1.184 1.901 0.600", "H -0.628 1.181 -2.126", "H -1.576 -0.498 1.009", "H -0.393 0.843 2.612", "H 0.230 -0.441 3.202", "H -0.836 1.454 -4.301", "H -0.612 2.747 -3.457", "H -0.590 4.915 -2.697", "H -1.464 3.872 -1.931"], "saddle 1": ["N -1.873 0.933 0.657", "Si -1.625 -0.628 -0.047", "N -2.850 -1.513 -0.792", "N -1.473 -1.582 1.543", "N -0.017 -0.808 -0.654", "Si 0.570 -1.441 -2.075", "F -0.309 -2.653 -2.618", "F 0.678 -0.453 -3.320", "F 2.054 -1.994 -1.883", "O 0.050 2.558 -2.117", "O 0.324 1.997 1.877", "P 1.256 0.792 2.346", "O 2.305 1.519 3.314", "O 0.443 -0.239 3.076", "O 2.059 0.284 1.171", "O 2.395 1.503 -1.208", "O -2.005 0.795 -2.124", "O 2.911 -2.324 1.095", "H -2.529 0.939 1.442", "H -2.168 1.661 0.005", "H -3.074 -2.463 -0.503", "H -3.240 -1.278 -1.699", "H -2.349 -1.619 2.079", "H -1.186 -2.555 1.382", "H 0.726 -0.434 -0.038", "H -0.178 3.290 -1.524", "H 0.894 2.186 -1.752", "H -0.504 1.653 1.401", "H 1.928 1.819 4.159", "H -0.749 -1.149 2.173", "H 2.326 1.134 -0.291", "H 3.103 2.163 -1.167", "H -2.109 0.408 -3.005", "H -1.246 1.433 -2.195", "H 2.861 -2.546 0.153", "H 2.601 -1.388 1.137"], "intermediate 1": ["N 0.406 -1.285 0.819", "Si 0.255 -0.740 -0.835", "N -0.876 -2.260 -1.246", "N -1.028 0.359 -1.272", "N 1.465 -1.183 -2.014", "Si 2.877 -0.349 -2.334", "F 3.939 -0.251 -1.146", "F 2.725 1.138 -2.892", "F 3.663 -1.122 -3.494", "O -3.014 -1.970 0.714", "O -2.802 1.809 3.209", "P -1.817 1.386 2.171", "O -2.554 1.395 0.750", "O -1.454 -0.159 2.422", "O -0.527 2.180 2.058", "O 1.371 0.752 -0.418", "O 1.995 1.302 2.026", "O 0.252 3.066 -0.360", "H 0.196 -2.267 0.998", "H 1.277 -1.068 1.302", "H -1.233 -2.256 -2.207", "H -1.701 -2.266 -0.612", "H -1.754 -0.011 -1.886", "H -0.754 1.270 -1.638", "H 1.317 -2.022 -2.576", "H -2.626 -1.370 1.382", "H -3.253 -2.769 1.207", "H -0.400 -3.160 -1.119", "H -1.991 0.998 0.009", "H -0.710 -0.528 1.831", "H 0.981 1.688 -0.547", "H 1.744 0.825 0.525", "H 2.178 0.616 2.686", "H 1.055 1.593 2.186", "H -0.089 2.867 0.556", "H 0.887 3.791 -0.254"], "saddle 2": ["N 0.298 -2.281 0.975", "Si -0.013 -1.510 -0.508", "N -1.369 -2.872 -0.934", "N -1.254 -0.222 -0.577", "N 0.833 -1.861 -2.000", "Si 2.395 -1.399 -2.374", "F 3.513 -1.762 -1.296", "F 2.629 0.144 -2.705", "F 2.848 -2.160 -3.705", "O 2.129 0.025 2.228", "O 0.269 1.689 3.057", "P -0.937 1.975 2.191", "O -2.038 2.758 3.092", "O -1.643 0.662 1.738", "O -0.698 2.906 1.015", "O 1.294 -0.240 -0.159", "O -2.496 2.909 -1.038", "O 1.098 2.211 -0.794", "H -0.156 -3.137 1.276", "H 0.952 -1.930 1.668", "H -0.969 -3.816 -0.959", "H -1.820 -2.725 -1.844", "H -0.966 0.598 -1.119", "H -1.457 0.260 0.642", "H 0.409 -2.503 -2.671", "H 2.984 0.479 2.271", "H 1.448 0.679 2.578", "H -2.125 -2.899 -0.240", "H -2.221 2.323 3.941", "H -2.168 -0.495 -0.944", "H 1.198 0.735 -0.488", "H 1.685 -0.162 0.792", "H -1.873 2.930 -0.269", "H -2.903 3.787 -1.049", "H 0.708 2.378 -1.665", "H 0.420 2.526 -0.127"], "intermediate 2": ["N 0.254 -2.307 0.990", "Si 0.005 -1.544 -0.500", "N -1.343 -2.892 -0.973", "N -1.296 -0.240 -0.594", "N 0.834 -1.828 -2.005", "Si 2.388 -1.330 -2.380", "F 3.509 -1.693 -1.308", "F 2.584 0.223 -2.676", "F 2.843 -2.059 -3.726", "O 2.062 -0.001 2.247", "O 0.380 1.811 3.040", "P -0.888 2.038 2.226", "O -1.911 2.910 3.165", "O -1.603 0.740 1.861", "O -0.684 2.961 1.023", "O 1.237 -0.255 -0.116", "O -2.450 2.762 -1.028", "O 1.066 2.170 -0.754", "H -0.199 -3.171 1.273", "H 0.888 -1.955 1.701", "H -0.930 -3.831 -1.028", "H -1.794 -2.726 -1.881", "H -1.026 0.546 -1.197", "H -1.440 0.183 0.390", "H 0.423 -2.471 -2.684", "H 2.953 0.380 2.288", "H 1.430 0.719 2.588", "H -2.102 -2.954 -0.283", "H -2.147 2.447 3.985", "H -2.217 -0.543 -0.925", "H 1.148 0.734 -0.448", "H 1.629 -0.178 0.848", "H -1.839 2.863 -0.251", "H -2.835 3.641 -1.156", "H 0.674 2.326 -1.627", "H 0.397 2.520 -0.085"], "saddle 3": ["N 0.468 -1.623 1.053", "Si 0.119 -1.188 -0.549", "N -1.347 -2.490 -0.534", "N -1.163 0.098 -0.961", "N 0.805 -1.878 -1.995", "Si 2.249 -1.404 -2.693", "F 3.547 -1.508 -1.773", "F 2.289 0.067 -3.309", "F 2.556 -2.365 -3.933", "O 2.349 0.860 1.527", "O 0.317 1.711 2.716", "P -0.819 2.340 1.902", "O -1.658 3.291 2.936", "O -1.801 1.292 1.370", "O -0.339 3.309 0.836", "O 1.380 0.094 -0.547", "O -2.820 -1.220 1.686", "O 0.636 2.421 -1.439", "H -0.007 -2.361 1.562", "H 1.206 -1.201 1.606", "H -1.022 -3.438 -0.316", "H -1.869 -2.560 -1.415", "H -0.806 0.820 -1.599", "H -1.443 0.615 -0.069", "H 0.359 -2.690 -2.424", "H 2.962 1.591 1.349", "H 1.520 1.260 2.039", "H -2.025 -2.222 0.206", "H -2.043 2.792 3.674", "H -2.026 -0.257 -1.383", "H 1.166 0.981 -0.983", "H 1.900 0.448 0.463", "H -3.783 -1.125 1.646", "H -2.472 -0.293 1.686", "H 1.332 3.016 -1.754", "H 0.286 2.815 -0.580"], "intermediate 3": ["N -1.895 -0.851 -0.517", "Si -1.198 0.619 0.590", "N -0.492 2.015 1.812", "N -2.785 1.101 0.979", "N -0.431 1.374 -0.795", "Si -1.001 2.560 -1.790", "F -1.335 3.941 -1.058", "F 0.051 2.912 -2.936", "F -2.367 2.220 -2.549", "O 0.480 -1.903 -1.926", "O 2.084 0.184 -1.425", "P 3.054 0.211 -0.266", "O 3.127 1.734 0.281", "O 2.442 -0.633 0.956", "O 4.455 -0.248 -0.464", "O -0.618 -3.068 1.428", "O -0.191 -0.434 1.395", "O 1.729 -3.349 0.065", "H -2.585 -0.523 -1.200", "H -2.343 -1.603 0.016", "H -0.744 1.846 2.791", "H -0.807 2.962 1.582", "H -3.012 1.836 1.642", "H -3.618 0.622 0.648", "H 0.478 0.957 -1.077", "H 1.100 -1.133 -1.813", "H 0.502 -2.124 -2.868", "H 2.286 2.215 0.211", "H 0.532 2.034 1.779", "H -1.128 -1.284 -1.062", "H -0.571 -3.435 2.324", "H 0.242 -3.310 0.997", "H 1.466 -0.493 1.123", "H -0.399 -1.409 1.409", "H 1.316 -2.967 -0.745", "H 2.177 -2.577 0.461"], "saddle 4": ["N 1.769 2.158 -0.929", "Si 0.629 1.046 -0.358", "N -0.787 2.389 -0.365", "N -0.325 0.136 -1.658", "N 1.888 -0.431 -0.276", "Si 2.928 -0.483 1.085", "F 4.316 -1.140 0.676", "F 2.347 -1.372 2.258", "F 3.288 0.931 1.705", "O 0.856 -2.303 -2.923", "O 0.444 -2.499 -0.206", "P -0.973 -2.536 0.451", "O -1.913 -1.609 -0.325", "O -0.776 -1.886 1.928", "O -1.471 -3.933 0.667", "O -1.699 1.690 2.656", "O 0.283 0.640 1.212", "O -3.045 0.663 0.539", "H 1.556 3.130 -1.135", "H 2.736 1.929 -1.135", "H -0.627 3.113 0.344", "H -1.707 1.965 -0.148", "H -0.835 0.754 -2.297", "H 0.245 -0.490 -2.254", "H 2.417 -0.539 -1.152", "H 0.164 -2.698 -3.475", "H 0.639 -2.582 -2.003", "H 1.188 -1.435 -0.217", "H -1.040 -0.513 -1.209", "H -0.886 2.883 -1.259", "H -2.354 1.289 2.033", "H -1.779 1.184 3.479", "H -0.385 1.130 1.768", "H -0.391 -0.985 1.856", "H -4.002 0.638 0.392", "H -2.698 -0.233 0.274"], "intermediate 4": ["N 1.635 2.280 -1.254", "Si 0.488 1.200 -0.649", "N -0.878 2.556 -0.502", "N -0.556 0.336 -1.907", "N 1.750 -0.344 -0.724", "Si 2.803 -0.482 0.644", "F 4.144 -1.204 0.201", "F 2.183 -1.342 1.812", "F 3.249 0.918 1.228", "O 2.161 -4.051 -0.032", "O 0.111 -2.421 -0.648", "P -1.243 -2.391 0.089", "O -2.158 -1.354 -0.589", "O -0.930 -1.817 1.586", "O -1.868 -3.740 0.302", "O -1.558 1.680 2.561", "O 0.272 0.706 0.911", "O -3.107 0.894 0.481", "H 1.450 3.270 -1.393", "H 2.579 2.028 -1.531", "H -0.649 3.250 0.219", "H -1.790 2.141 -0.227", "H -1.113 0.980 -2.479", "H -0.015 -0.226 -2.574", "H 2.272 -0.388 -1.610", "H 2.184 -4.125 0.933", "H 1.359 -3.496 -0.221", "H 1.097 -1.221 -0.719", "H -1.250 -0.343 -1.439", "H -1.036 3.085 -1.367", "H -2.280 1.367 1.962", "H -1.601 1.108 3.342", "H -0.345 1.163 1.553", "H -0.467 -0.956 1.528", "H -4.068 0.940 0.377", "H -2.828 -0.002 0.136"], "saddle 5": ["N 1.641 2.289 -1.224", "Si 0.465 1.189 -0.699", "N -0.892 2.554 -0.517", "N -0.554 0.318 -1.895", "N 1.785 -0.354 -0.753", "Si 2.771 -0.469 0.667", "F 4.145 -1.169 0.286", "F 2.122 -1.353 1.802", "F 3.182 0.931 1.275", "O 2.210 -4.076 -0.013", "O 0.120 -2.497 -0.667", "P -1.234 -2.393 0.032", "O -2.071 -1.289 -0.711", "O -0.971 -1.793 1.517", "O -1.999 -3.664 0.223", "O -1.498 1.713 2.566", "O 0.278 0.680 0.872", "O -3.138 0.906 0.541", "H 1.454 3.279 -1.359", "H 2.580 2.038 -1.517", "H -0.649 3.250 0.197", "H -1.799 2.145 -0.228", "H -1.146 0.937 -2.456", "H -0.027 -0.247 -2.566", "H 2.343 -0.372 -1.617", "H 2.261 -4.100 0.953", "H 1.400 -3.540 -0.208", "H 1.163 -1.226 -0.781", "H -1.361 -0.514 -1.309", "H -1.062 3.079 -1.382", "H -2.238 1.395 1.995", "H -1.524 1.157 3.359", "H -0.306 1.157 1.526", "H -0.479 -0.945 1.462", "H -4.103 0.948 0.469", "H -2.869 0.035 0.158"], "intermediate 5": ["N 1.670 2.309 -1.126", "Si 0.456 1.186 -0.725", "N -0.903 2.550 -0.541", "N -0.497 0.347 -1.935", "N 1.807 -0.366 -0.754", "Si 2.762 -0.486 0.684", "F 4.155 -1.163 0.328", "F 2.096 -1.391 1.793", "F 3.148 0.906 1.327", "O 2.282 -4.043 -0.115", "O 0.090 -2.543 -0.667", "P -1.231 -2.441 0.070", "O -2.137 -1.382 -0.727", "O -0.971 -1.740 1.496", "O -2.013 -3.683 0.324", "O -1.480 1.792 2.546", "O 0.257 0.663 0.852", "O -3.164 0.929 0.559", "H 1.477 3.295 -1.277", "H 2.603 2.059 -1.439", "H -0.672 3.245 0.178", "H -1.809 2.134 -0.263", "H -1.099 0.943 -2.506", "H 0.014 -0.261 -2.577", "H 2.380 -0.372 -1.608", "H 2.344 -4.136 0.846", "H 1.441 -3.546 -0.265", "H 1.190 -1.226 -0.804", "H -1.550 -0.709 -1.237", "H -1.067 3.077 -1.406", "H -2.229 1.454 2.001", "H -1.503 1.276 3.366", "H -0.298 1.171 1.504", "H -0.479 -0.891 1.388", "H -4.128 1.002 0.506", "H -2.941 0.042 0.201"], "saddle 6": ["N 1.648 2.383 -0.664", "Si 0.387 1.283 -0.411", "N -1.068 2.455 -0.441", "N -0.187 0.215 -1.649", "N 2.267 -0.563 -0.254", "Si 3.070 -0.483 1.225", "F 4.537 -1.110 1.192", "F 2.282 -1.267 2.357", "F 3.304 0.998 1.748", "O 1.053 -2.407 -2.917", "O 0.410 -2.792 -0.310", "P -0.948 -2.629 0.335", "O -1.825 -1.640 -0.585", "O -0.765 -1.818 1.714", "O -1.755 -3.845 0.639", "O -1.697 1.554 2.672", "O 0.230 0.669 1.102", "O -3.137 0.639 0.514", "H 1.456 3.271 -1.123", "H 2.610 2.094 -0.819", "H -0.982 3.214 0.248", "H -1.943 1.941 -0.209", "H -0.709 0.686 -2.392", "H 0.481 -0.412 -2.102", "H 2.850 -0.515 -1.093", "H 0.308 -2.651 -3.485", "H 0.751 -2.616 -1.998", "H 1.630 -1.381 -0.323", "H -1.243 -0.934 -1.037", "H -1.212 2.907 -1.353", "H -2.379 1.192 2.058", "H -1.749 1.005 3.469", "H -0.418 1.088 1.745", "H -0.319 -0.949 1.564", "H -4.095 0.663 0.371", "H -2.841 -0.246 0.212"], "the products' complex": ["N 1.384 0.545 2.169", "Si 2.179 -0.708 1.308", "N 3.802 0.381 1.199", "N 0.560 -1.822 1.418", "N 0.346 1.725 -0.809", "Si -0.436 2.508 0.426", "F 0.533 3.406 1.321", "F -1.322 1.691 1.477", "F -1.494 3.527 -0.209", "O -3.761 0.446 -0.271", "O -2.110 -2.323 -2.608", "P -1.056 -1.310 -1.922", "O -1.120 -0.059 -2.751", "O 0.275 -1.985 -1.751", "O -1.618 -1.062 -0.448", "O 2.156 -0.713 -0.349", "O 3.119 -1.871 2.055", "O -3.081 1.762 -2.538", "H 1.886 1.332 2.571", "H 1.097 1.062 -0.607", "H 4.529 -0.103 0.664", "H 3.642 1.277 0.727", "H 0.698 -2.749 1.003", "H -0.244 -1.413 0.913", "H 1.456 -1.215 -0.847", "H -3.652 0.988 -1.096", "H -2.361 1.093 -2.690", "H -0.207 1.382 -1.602", "H 4.206 0.594 2.116", "H 0.503 0.398 2.654", "H -4.577 -0.059 -0.403", "H -2.144 -3.197 -2.184", "H 0.255 -1.982 2.383", "H 2.704 -2.696 2.343", "H -2.457 -0.505 -0.378", "H -3.690 1.655 -3.283"], "saddle 7": ["N 0.333 -2.437 -0.597", "Si -0.994 -1.112 -0.594", "N -2.134 -1.904 -1.535", "N 0.046 0.120 -1.445", "N -2.454 0.725 -0.522", "Si -3.557 0.542 0.767", "F -2.955 1.054 2.139", "F -4.082 -0.942 0.956", "F -4.880 1.395 0.526", "O 3.717 0.836 0.086", "O 2.101 2.481 1.423", "P 0.651 2.059 1.542", "O 0.480 0.651 2.142", "O 0.025 3.112 2.621", "O -0.151 2.208 0.247", "O 2.718 -0.418 -2.123", "O -1.101 -0.947 1.012", "O 2.222 -1.284 1.216", "H 1.131 -2.114 0.002", "H -0.006 -3.312 -0.179", "H -1.984 -2.849 -1.879", "H -3.025 -1.519 -1.829", "H -0.383 0.411 -2.332", "H 0.126 0.997 -0.852", "H -1.747 1.451 -0.271", "H 3.141 1.494 0.577", "H 1.634 -0.611 1.638", "H 1.023 -0.182 -1.683", "H 4.632 1.133 0.195", "H 0.711 -2.679 -1.521", "H 2.986 -1.345 -2.031", "H 3.150 0.049 -1.366", "H -0.921 2.962 2.786", "H -0.486 -0.277 1.507", "H 2.910 -0.727 0.798", "H -2.877 0.980 -1.421"], "intermediate 6": ["N -1.132 1.599 -0.918", "Si -1.321 -0.131 -0.023", "N -1.354 -1.959 0.690", "N -0.821 -0.898 -1.754", "N -1.701 0.613 1.583", "Si -0.574 0.988 2.737", "F -1.318 1.562 4.042", "F 0.485 2.147 2.407", "F 0.311 -0.212 3.319", "O 2.933 2.579 0.717", "O 0.383 -0.006 0.449", "P 1.762 -0.745 0.245", "O 2.787 -0.079 1.123", "O 2.119 -0.497 -1.304", "O 1.590 -2.235 0.404", "O 0.458 -3.580 -1.651", "O 1.746 2.129 -1.680", "O -2.956 -0.260 -0.546", "H -1.429 2.346 -0.286", "H -0.165 1.821 -1.203", "H 2.925 1.602 0.914", "H -1.875 -2.615 0.102", "H -1.604 -0.821 -2.409", "H -0.552 -1.897 -1.735", "H -2.669 0.847 1.802", "H 2.253 2.939 1.307", "H -1.806 -1.968 1.608", "H -0.403 -2.339 0.810", "H 2.204 2.438 -0.854", "H -0.019 -0.426 -2.183", "H -3.623 -0.236 0.153", "H -1.722 1.680 -1.752", "H -0.047 -4.312 -1.269", "H 2.143 2.625 -2.412", "H 0.930 -3.166 -0.883", "H 2.065 0.469 -1.552"], "saddle 8": ["N 1.477 -0.021 1.184", "Si 0.938 -0.566 -0.406", "N 0.195 -2.146 0.497", "N 1.257 1.250 -1.053", "N 2.278 -1.354 -1.220", "Si 2.278 -2.031 -2.737", "F 1.266 -3.249 -2.941", "F 3.719 -2.616 -3.094", "F 1.916 -1.031 -3.928", "O -2.478 -2.168 1.989", "O -1.454 0.619 0.298", "P -1.774 1.197 1.659", "O -3.037 0.446 2.296", "O -2.067 2.670 1.716", "O -0.573 0.828 2.639", "O -0.224 -0.778 -1.605", "O -1.908 2.355 -1.817", "O -0.132 3.694 0.050", "H 1.858 -0.744 1.796", "H 2.124 0.768 1.202", "H -0.016 -2.871 -0.194", "H -0.693 -1.961 0.990", "H 2.239 1.527 -0.958", "H 0.702 1.985 -0.581", "H 3.163 -1.389 -0.714", "H -3.113 -2.654 1.438", "H -2.412 -2.687 2.807", "H 0.822 -2.575 1.184", "H -2.930 -0.542 2.240", "H 1.031 1.316 -2.049", "H -1.090 -0.424 -1.347", "H -1.332 3.079 -1.516", "H 0.244 0.499 2.106", "H -1.813 1.700 -1.086", "H 0.358 4.431 0.442", "H -0.820 3.443 0.716"]}, "run_times": ["search by a learned potential (OrbMol-v2) plus a model of solvation (36 atoms): 1,037 s on 32 vCPUs (AMD EPYC).", "convergence of saddles, with the descents to their ends, by B3LYP-D4 in C-PCM water, in PySCF, 15 runs (36 atoms): 657 to 3,474 s each on 16 vCPUs (AMD EPYC, Intel Xeon).", "relaxation of the lowest candidates by B3LYP-D4 in C-PCM water, in PySCF, 10 runs (36 atoms): 144 to 2,608 s each on 16 vCPUs (AMD EPYC, Intel Xeon).", "vibrations by B3LYP-D4 in C-PCM water, in PySCF, 32 runs (36 atoms): 775 to 2,544 s each on 32 vCPUs (AMD EPYC, Intel Xeon).", "def2-TZVPD single points in PySCF, in four functionals in SMD water, and in ωB97M-V also in C-PCM and a vacuum, 17 runs (36 atoms): 628 to 1,233 s each on 16 vCPUs (AMD EPYC, Intel Xeon).", "search by a learned potential (OrbMol-v2) plus a model of solvation, 4 runs (12 to 20 atoms): 99 to 636 s each on 16 vCPUs (AMD EPYC, Intel Xeon).", "relaxation of the lowest candidates by B3LYP-D4 in C-PCM water, in PySCF, 3 runs (16 to 20 atoms): 146 to 182 s each on 8 vCPUs (AMD EPYC, Intel Xeon).", "vibrations by B3LYP-D4 in C-PCM water, in PySCF, 3 runs (16 to 20 atoms): 237 to 352 s each on 16 vCPUs (AMD EPYC, Intel Xeon).", "def2-TZVPD single points in PySCF, in four functionals in SMD water, and in ωB97M-V also in C-PCM and a vacuum, 6 runs (3 to 20 atoms): 18 to 464 s each on 4 vCPUs (AMD EPYC, Intel Xeon).", "search by a learned potential (OrbMol-v2) plus a model of solvation, 2 runs (3 to 7 atoms): 10 to 131 s each on 4 vCPUs (AMD EPYC).", "relaxation of the lowest candidates by B3LYP-D4 in C-PCM water, in PySCF, 3 runs (3 to 12 atoms): 17 to 146 s each on 4 vCPUs (AMD EPYC).", "vibrations by B3LYP-D4 in C-PCM water, in PySCF, 3 runs (3 to 12 atoms): 7 to 191 s each on 4 vCPUs (AMD EPYC)."]}